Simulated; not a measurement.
{"formula": "Ni2Pt", "space_group": "Pm", "property": "magnetic ground state among collinear orders", "method": {"name": "r²SCAN", "program": "dft", "known_error": "On metals of V to Ni other than oxides and halides in our tests, it told rightly whether a magnet has a net moment or is an antiferromagnet in 82 of 96, made strong magnets' net moments 14% too large on average, and gave moments to 13 of 22 that have no magnetic order. Its competing phases and elements may have used any of our builds. Put on one zero, their energies agreed within 0.13 meV per atom in nine of ten, but about one magnetic run in fifty ended in another state."}, "notes": ["The moments are spins alone, and a site's is that within a sphere whose radius is about 0.4 of its atom's shortest bond.", "A label such as Ni1 counts that element's sites, in the structure's order.", "The values with spin–orbit coupling rest on a further run, with no atom moved and the spins started along c. All the others leave it out.", "Moments that are too large can reverse the polarisation's sign, as they do in iron.", "In our tests r²SCAN made most magnetic metals' net moments too large, a few by over half. A weak moment can be several times too large, and even a large one may not be real."], "caution": "Some of these results are doubtful; see the notes after them.", "values": {"magnetic_order": "ferromagnetic", "kind_of_order_is_decided_in_this_method": true, "net_moment_μB_per_formula_unit": 2.0, "magnetisation_T": 0.63, "site_moments_μB": {"Ni1": 0.85, "Ni2": 0.94, "Ni3": 0.9, "Ni4": 0.91, "Ni5": 0.84, "Ni6": 0.9, "Ni7": 0.88, "Ni8": 0.89, "Pt1": 0.4, "Pt2": 0.39, "Pt3": 0.39, "Pt4": 0.35}, "spin_polarisation_at_fermi_level_percent": -74, "with_spin_orbit": {"sizes_of_spin_moments_μB": {"Ni": 0.88, "Pt": 0.38}, "net_spin_moment_μB_per_formula_unit": 1.98}, "without_it_on_the_same_k_points": {"sizes_of_spin_moments_μB": {"Ni": 0.9, "Pt": 0.39}, "net_spin_moment_μB_per_formula_unit": 2.04}, "list_of_orders": [{"order": "parallel spins", "energy_meV_per_magnetic_atom": 0}, {"order": "no moments", "energy_meV_per_magnetic_atom": 135}]}, "structure": {"cell": {"a": 5.806, "b": 3.64, "c": 7.392, "beta": 108.8}, "sites": [["Ni", "1a", 0, 0, 0], ["Ni", "1a", 0.0081, 0, 0.51], ["Ni", "1a", 0.3212, 0, 0.8287], ["Ni", "1a", 0.3342, 0, 0.3381], ["Ni", "1a", 0.6669, 0, 0.1784], ["Ni", "1b", 0.0046, 0.5, 0.744], ["Ni", "1b", 0.3299, 0.5, 0.5889], ["Ni", "1b", 0.6621, 0.5, 0.4171], ["Pt", "1a", 0.6673, 0, 0.6559], ["Pt", "1b", 0.0007, 0.5, 0.268], ["Pt", "1b", 0.3283, 0.5, 0.0848], ["Pt", "1b", 0.6678, 0.5, 0.9196]], "relaxed_in": "r²SCAN", "starting_structure": "a calculated one from the Alexandria database"}, "ground_state": {"method": "r²SCAN", "program": "dft", "energy_above_hull_meV_per_atom": 25}, "notes_on_the_results": {"notes": ["By their coarse meshes of k-points, the list's energies can be several meV off.", "The polarisation is averaged over about 0.1 eV, and is negative since it favours the minority spin.", "Another structure of this formula, one from Alexandria in space group Cmcm, lies 18 meV per atom below the crystal.", "This is the lowest state found from 13 collinear starts. The list's distances and energies, per Ni, are from rougher runs with fewer k-points, on the structure relaxed from parallel spins. With the two compared states relaxed and with the full k-points, the best other state lies 131 meV per Ni higher."]}}